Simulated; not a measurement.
{"material": "amorphous Si₀.₉Mg₀.₁O₁.₉ on 4H-SiC", "family": "amorphous insulators on GaN and silicon carbide", "design": {"channel": "4H-SiC", "host": "Si", "guest": "Mg", "share": 0.1, "nitrogen": 0}, "what": "one cell of amorphous Si₀.₉Mg₀.₁O₁.₉", "formula": "Mg4O76Si36", "method": "Quenched from the melt with the learned potential PET-MAD, which also gave the vibrations, and relaxed with its cell in r²SCAN (our DFT code). The gap with vibrations is from one snapshot, so its difference from the gap at rest is noisy. A gap is at Γ. It passes over one filled level for every 20 anions, and up to as many empty ones that are spread over fewer than ten atoms. The optical permittivity is from r²SCAN in VASP.", "check_against_measurements": {"summary": "Barriers for holes were compared with 18 photoemission values from three groups, mostly of simple oxides on GaN. A change of insulator within one group's values was 0.63 eV off, against 1.03 eV for predicting no change, but among the metal oxides alone it was hardly better than predicting no change. Barriers for electrons failed the same check (1.6 eV off, no better than no change), and oxynitrides, the interface's own dipole and the other properties are unchecked.", "properties": {"barrier for holes": {"bar": "missed, with an error in a change of 0.63 eV, where 0.5 was allowed and predicting no change gives 1.03", "least_change_taken_as_resolved": "0.65 eV"}}, "failed": {"barrier for electrons": "an error in a change of 1.63 eV, against a bar of 0.50 and 1.60 for predicting no change"}}, "known_limit": "Against 12 measured cases on GaN and SiC, ten of this method's conduction edges were within about 0.8 eV, as often high as low. MgO's was about 3 eV too low, and that of an oxide of Al and Ti 1.5 eV too high. So a change in the barrier for electrons between insulators was no better than predicting none.", "caveats": ["By our own rule, a cell is partly crystallised if its cations' strongest Bragg peak is over half a perfect crystal's. Glassy ones have 0.15 to 0.4 of it, and some lie between.", "The hybrid's gaps of these glasses can miss those of real films by about 2 eV either way. Silica's is 9.9 eV against a measured 8.9 (Afanas'ev and Stesmans, 2000), and MgO's barriers on GaN are 2.3 eV for holes and 0.1 for electrons, against a measured 1.2 and 2.8 (Supardan and colleagues, 2019)."], "quench_ps": 13.8, "partly_crystallised": false, "density_g_cm3": 2.4, "optical_permittivity_zz": 2.244, "gap_ev": {"r2scan": 5.203, "hse06": 6.317, "dielectric_dependent_pbe0": 9.064, "dielectric_dependent_pbe0_with_vibrations": 8.417}, "cations": {"Mg": {"anions_around": 4.5, "median_bond_angstrom": 2.038}, "Si": {"anions_around": 4.0, "median_bond_angstrom": 1.619}}, "largest_force_left_ev_angstrom": 0.065, "structure_from_learned_potential": {"lattice_angstrom": [[11.739, 0.0, 0.0], [0.0, 11.739, 0.0], [0.0, 0.0, 11.739]], "sites_fractional": [["O", 0.2859, 0.0007, 0.5371], ["Mg", 0.5648, 0.1582, 0.0786], ["O", 0.0606, 0.8198, 0.113], ["O", 0.7995, 0.3768, 0.6006], ["Si", 0.0946, 0.4011, 0.811], ["O", 0.8266, 0.7698, 0.7066], ["Si", 0.7016, 0.61, 0.2146], ["O", 0.6104, 0.7508, 0.6619], ["Si", 0.5116, 0.4761, 0.7775], ["O", 0.4193, 0.3069, 0.5283], ["O", 0.3249, 0.7911, 0.6017], ["Si", 0.8588, 0.437, 0.9182], ["O", 0.2426, 0.2874, 0.0973], ["Si", 0.3598, 0.9885, 0.1986], ["O", 0.4917, 0.0274, 0.181], ["O", 0.3416, 0.9466, 0.3289], ["Si", 0.2362, 0.727, 0.5162], ["Si", 0.427, 0.1681, 0.8668], ["O", 0.4857, 0.0447, 0.8839], ["Si", 0.1925, 0.8303, 0.0568], ["O", 0.1331, 0.0332, 0.3841], ["O", 0.2664, 0.9532, 0.7582], ["O", 0.6964, 0.734, 0.282], ["O", 0.3677, 0.5141, 0.0251], ["O", 0.6374, 0.6985, 0.8804], ["Si", 0.8426, 0.0414, 0.4066], ["O", 0.1853, 0.8247, 0.4329], ["O", 0.0765, 0.0962, 0.6731], ["Si", 0.8226, 0.0958, 0.0542], ["O", 0.6617, 0.9858, 0.7729], ["O", 0.6141, 0.4165, 0.7076], ["Si", 0.0968, 0.4763, 0.2182], ["O", 0.4855, 0.834, 0.8253], ["O", 0.1318, 0.6698, 0.5841], ["O", 0.633, 0.506, 0.2726], ["O", 0.4123, 0.465, 0.3651], ["O", 0.0435, 0.5826, 0.2887], ["Si", 0.7883, 0.795, 0.371], ["Si", 0.1961, 0.2389, 0.9726], ["O", 0.1493, 0.5071, 0.7416], ["O", 0.8983, 0.7146, 0.3854], ["Si", 0.5254, 0.9594, 0.7816], ["Si", 0.2732, 0.5867, 0.0853], ["O", 0.4907, 0.25, 0.9549], ["Mg", 0.1701, 0.0414, 0.8504], ["Si", 0.0678, 0.1537, 0.3801], ["Si", 0.9156, 0.5898, 0.3311], ["O", 0.5726, 0.4846, 0.9106], ["O", 0.1499, 0.5201, 0.0998], ["O", 0.7692, 0.1205, 0.9264], ["O", 0.2419, 0.258, 0.6489], ["Si", 0.7272, 0.3366, 0.7116], ["O", 0.9911, 0.4464, 0.8898], ["O", 0.7344, 0.8082, 0.4967], ["Si", 0.9623, 0.0162, 0.6541], ["Si", 0.1096, 0.2257, 0.6308], ["O", 0.826, 0.9206, 0.3284], ["O", 0.0239, 0.6859, 0.7785], ["O", 0.2892, 0.6253, 0.4406], ["O", 0.9075, 0.01, 0.5282], ["Si", 0.641, 0.3665, 0.2576], ["Si", 0.0684, 0.6, 0.6813], ["O", 0.9951, 0.384, 0.2002], ["Si", 0.3744, 0.2941, 0.6578], ["Si", 0.9429, 0.7954, 0.7753], ["O", 0.5725, 0.3123, 0.366], ["O", 0.0438, 0.3114, 0.7166], ["O", 0.7997, 0.3556, 0.8261], ["O", 0.2996, 0.8934, 0.1156], ["O", 0.9117, 0.989, 0.0552], ["O", 0.5752, 0.3212, 0.1453], ["O", 0.0922, 0.156, 0.9542], ["O", 0.8689, 0.0634, 0.741], ["Si", 0.4383, 0.3331, 0.3935], ["Si", 0.237, 0.9517, 0.4192], ["O", 0.1331, 0.2268, 0.2847], ["O", 0.3148, 0.6181, 0.2175], ["O", 0.7164, 0.087, 0.4024], ["O", 0.8317, 0.3974, 0.0459], ["O", 0.7753, 0.3311, 0.2509], ["Si", 0.3323, 0.9267, 0.6455], ["O", 0.0732, 0.2278, 0.4983], ["Si", 0.5476, 0.722, 0.7796], ["Mg", 0.4777, 0.3985, 0.0323], ["O", 0.4762, 0.6068, 0.7552], ["Si", 0.8764, 0.3273, 0.1559], ["O", 0.2399, 0.7072, 0.0212], ["Si", 0.7353, 0.7315, 0.6112], ["O", 0.2954, 0.1578, 0.908], ["O", 0.7073, 0.0787, 0.1278], ["O", 0.3984, 0.4062, 0.7396], ["O", 0.6557, 0.6145, 0.0847], ["Si", 0.3032, 0.5422, 0.3322], ["O", 0.4368, 0.1962, 0.732], ["O", 0.8804, 0.4941, 0.4246], ["Si", 0.2546, 0.2231, 0.2209], ["O", 0.8946, 0.2001, 0.1083], ["O", 0.0062, 0.8955, 0.7033], ["O", 0.7941, 0.5584, 0.9108], ["O", 0.6963, 0.2022, 0.7202], ["Si", 0.9965, 0.8921, 0.0099], ["O", 0.1918, 0.3523, 0.8931], ["O", 0.8354, 0.5778, 0.2188], ["Mg", 0.6407, 0.0282, 0.2702], ["O", 0.3583, 0.2578, 0.307], ["O", 0.7539, 0.5984, 0.5788], ["Si", 0.7464, 0.094, 0.7922], ["O", 0.9601, 0.5324, 0.63], ["O", 0.2782, 0.096, 0.1771], ["O", 0.9365, 0.1268, 0.3477], ["Si", 0.6663, 0.5871, 0.9508], ["O", 0.4662, 0.9675, 0.6581], ["O", 0.2033, 0.4465, 0.3045], ["Si", 0.8484, 0.4991, 0.5586], ["O", 0.1295, 0.915, 0.9565], ["O", 0.9248, 0.8317, 0.9077]]}, "structure_after_r2scan": {"lattice_angstrom": [[11.704, -0.313, -0.347], [-0.313, 11.917, -0.154], [-0.347, -0.154, 11.548]], "sites_fractional": [["O", 0.2699, 0.9935, 0.547], ["Mg", 0.5607, 0.1591, 0.0764], ["O", 0.0588, 0.822, 0.1271], ["O", 0.7905, 0.3837, 0.5942], ["Si", 0.0918, 0.4088, 0.804], ["O", 0.8365, 0.7686, 0.703], ["Si", 0.7061, 0.6022, 0.2152], ["O", 0.6152, 0.7551, 0.6599], ["Si", 0.5134, 0.4792, 0.7694], ["O", 0.4235, 0.2985, 0.5262], ["O", 0.3148, 0.7894, 0.6126], ["Si", 0.8638, 0.4387, 0.9224], ["O", 0.2404, 0.2803, 0.087], ["Si", 0.3619, 0.992, 0.2043], ["O", 0.4936, 0.0305, 0.1841], ["O", 0.3438, 0.9643, 0.3389], ["Si", 0.2338, 0.7225, 0.513], ["Si", 0.4175, 0.1631, 0.8624], ["O", 0.481, 0.0463, 0.888], ["Si", 0.1875, 0.8234, 0.068], ["O", 0.1307, 0.0227, 0.3742], ["O", 0.2625, 0.9463, 0.7696], ["O", 0.6957, 0.7228, 0.282], ["O", 0.3608, 0.5147, 0.0294], ["O", 0.6524, 0.6947, 0.8774], ["Si", 0.8454, 0.0337, 0.4017], ["O", 0.1929, 0.8151, 0.4197], ["O", 0.0739, 0.1087, 0.6742], ["Si", 0.8278, 0.0964, 0.0501], ["O", 0.6593, 0.9961, 0.7773], ["O", 0.6109, 0.4227, 0.6976], ["Si", 0.0985, 0.4776, 0.2355], ["O", 0.5017, 0.8322, 0.8315], ["O", 0.1237, 0.6608, 0.5688], ["O", 0.6422, 0.4995, 0.2762], ["O", 0.4228, 0.4658, 0.3789], ["O", 0.0521, 0.5878, 0.301], ["Si", 0.7903, 0.7919, 0.3699], ["Si", 0.1886, 0.2333, 0.9573], ["O", 0.147, 0.5222, 0.7491], ["O", 0.9053, 0.7235, 0.3875], ["Si", 0.5254, 0.9602, 0.7894], ["Si", 0.2701, 0.5815, 0.0946], ["O", 0.483, 0.2505, 0.9528], ["Mg", 0.1538, 0.0281, 0.8443], ["Si", 0.0702, 0.1413, 0.367], ["Si", 0.9239, 0.5984, 0.3366], ["O", 0.5723, 0.4849, 0.9062], ["O", 0.1474, 0.5099, 0.1128], ["O", 0.7885, 0.1308, 0.9177], ["O", 0.2394, 0.2642, 0.6395], ["Si", 0.7191, 0.3426, 0.7038], ["O", 0.9941, 0.4474, 0.8883], ["O", 0.7389, 0.8082, 0.4949], ["Si", 0.9569, 0.0274, 0.6553], ["Si", 0.1059, 0.2322, 0.6216], ["O", 0.8164, 0.9151, 0.3193], ["O", 0.0466, 0.7149, 0.7717], ["O", 0.3025, 0.6254, 0.4536], ["O", 0.9171, 0.9978, 0.5218], ["Si", 0.6436, 0.3627, 0.2604], ["Si", 0.0697, 0.6124, 0.6832], ["O", 0.9948, 0.383, 0.2241], ["Si", 0.3746, 0.2894, 0.653], ["Si", 0.9494, 0.8037, 0.7828], ["O", 0.5773, 0.3137, 0.3704], ["O", 0.0414, 0.3252, 0.6951], ["O", 0.7945, 0.3633, 0.8232], ["O", 0.3021, 0.8848, 0.1287], ["O", 0.9132, 0.9902, 0.0564], ["O", 0.5702, 0.32, 0.1445], ["O", 0.0818, 0.1476, 0.9393], ["O", 0.8548, 0.0857, 0.7125], ["Si", 0.4443, 0.3337, 0.3943], ["Si", 0.2341, 0.9477, 0.4178], ["O", 0.135, 0.2123, 0.2716], ["O", 0.3229, 0.6118, 0.2293], ["O", 0.723, 0.0819, 0.4011], ["O", 0.8424, 0.3921, 0.0484], ["O", 0.775, 0.3259, 0.2519], ["Si", 0.3221, 0.9229, 0.655], ["O", 0.0721, 0.2197, 0.4849], ["Si", 0.5569, 0.7234, 0.7778], ["Mg", 0.4696, 0.3997, 0.0289], ["O", 0.4813, 0.6072, 0.7468], ["Si", 0.8781, 0.3244, 0.1633], ["O", 0.2256, 0.699, 0.0363], ["Si", 0.7351, 0.7314, 0.6073], ["O", 0.2845, 0.1549, 0.8948], ["O", 0.7074, 0.0767, 0.1121], ["O", 0.3988, 0.4023, 0.7368], ["O", 0.6539, 0.6067, 0.0839], ["Si", 0.3145, 0.5399, 0.3458], ["O", 0.4289, 0.1902, 0.7271], ["O", 0.8842, 0.5064, 0.4298], ["Si", 0.2543, 0.216, 0.2093], ["O", 0.9004, 0.1999, 0.1169], ["O", 0.9986, 0.9248, 0.7359], ["O", 0.8028, 0.5578, 0.9237], ["O", 0.6834, 0.2099, 0.7145], ["Si", 0.9955, 0.8923, 0.0218], ["O", 0.1859, 0.3469, 0.8819], ["O", 0.8414, 0.5802, 0.2184], ["Mg", 0.6497, 0.022, 0.2582], ["O", 0.3592, 0.2628, 0.2988], ["O", 0.7445, 0.6, 0.5712], ["Si", 0.7444, 0.1079, 0.783], ["O", 0.9473, 0.5472, 0.6487], ["O", 0.2819, 0.0919, 0.1656], ["O", 0.9367, 0.1105, 0.3333], ["Si", 0.6736, 0.5851, 0.9496], ["O", 0.458, 0.9642, 0.6653], ["O", 0.2058, 0.4473, 0.3233], ["Si", 0.841, 0.5073, 0.5601], ["O", 0.1277, 0.9102, 0.9678], ["O", 0.9225, 0.8202, 0.9179]]}, "run_times": ["r²SCAN and HSE06 on the channel's crystal in our DFT code (8 atoms): 8 s on 16 vCPUs (Intel Xeon).", "melt, quench and vibrations of the glass with PET-MAD, 6 runs (116 atoms): 1,085 to 1,237 s each on 4 vCPUs (Intel Xeon).", "r²SCAN relaxation of the glass in our DFT code, 6 runs (116 atoms): 180 to 485 s each on 16 vCPUs (AMD EPYC, Intel Xeon).", "levels of the glass in our DFT code, once with HSE06 and twice with dielectric-dependent PBE0, 6 runs (116 atoms): 208 to 313 s each on 16 vCPUs (AMD EPYC).", "melt and quench of the insulator on the channel with PET-MAD, 10 runs (290 atoms): 781 to 7,022 s each on 16 vCPUs (AMD EPYC, Intel Xeon).", "r²SCAN relaxation of the stack in our DFT code, 10 runs (386 atoms): 155 to 644 s each on 16 vCPUs (AMD EPYC, Intel Xeon)."]}